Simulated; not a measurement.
{"formula": "ScNiRu2C", "space_group": "P4/mmm", "property": "electric field gradients and quadrupole couplings", "method": {"name": "r²SCAN", "program": "our DFT code", "known_error": "In our tests on 74 crystals, none a known magnet or with a U, 83 quadrupole couplings lay typically 10% from the measured ones, but small ones can be far off, and in four salts with nearly degenerate d orbitals Fe's Mössbauer splittings were mostly 1.6 to 3 times too large."}, "notes": ["The gradients are for atoms at rest. Vzz is the tensor's principal value of largest size. A coupling is the size of eQVzz/h, for the isotope's tabulated quadrupole moment Q (Stone, IAEA, INDC(NDS)-0833, 2021).", "The gradient at Ni is less sure than the known error says. In our repeats of gradients over 0.3 × 10²¹ V/m² that passed our other checks, our DFT code's and VASP's sizes differed by over a quarter at 17 of 48 sites of Ni and 12 of 44 of Ir, against 4% of all others.", "The gradients are those of the magnetic state, whose order, uneven filling of the orbitals or slight distortion can give a site a gradient or an asymmetry that the structure's symmetry forbids. Where it makes a site's atoms differ, the largest is given. An NQR line leaves out the hyperfine field of that order, which would split it."], "caution": "Some of these results are doubtful; see the notes after them.", "values": {"sites": {"Sc": {"Vzz_1e21_V_per_m2": -1.49, "asymmetry": 0.0, "Vzz_axis": "along c", "isotope": "45Sc", "quadrupole_coupling_size_MHz": 7.94, "highest_NQR_line_MHz": 1.7}, "Ni": {"Vzz_1e21_V_per_m2": 3.74, "asymmetry": 0.0, "isotope": "61Ni", "quadrupole_coupling_size_MHz": 14.6, "highest_NQR_line_MHz": 7.32}, "Ru": {"Vzz_1e21_V_per_m2": 7.93, "asymmetry": 0.48, "isotope": "101Ru", "quadrupole_coupling_size_MHz": 88.3, "highest_NQR_line_MHz": 25.4}, "C": {"Vzz_1e21_V_per_m2": 0.81, "asymmetry": 0.0}}}, "structure": {"cell": {"a": 4.085, "c": 3.791}, "sites": [["Sc", "1a", 0, 0, 0], ["Ni", "1c", 0.5, 0.5, 0], ["Ru", "2e", 0, 0.5, 0.5], ["C", "1d", 0.5, 0.5, 0.5]], "relaxed_in": "r²SCAN", "starting_structure": "a calculated one from the Alexandria database"}, "ground_state": {"method": "r²SCAN", "program": "our DFT code", "energy_above_hull_meV_per_atom": 0, "magnetic_order": "ferromagnetic"}, "notes_on_the_results": {"notes": ["At Ni, Ru and C, a coarser mesh of k-points may change the gradient by up to a quarter, or by 0.04 × 10²¹ V/m² where it is small.", "The remaining notes are on the crystal's structure and ground state.", "DFT often gives a metal weak moments that the real one lacks, so this one's may not be real."]}, "run_times": {"this_property": ["Our DFT code, r²SCAN single point with electric field gradients (5 atoms, 5,880 k-points, spin-polarised): 34 s on 16 vCPUs (AMD EPYC).", "Our DFT code, r²SCAN single point with electric field gradients (5 atoms, 2,816 k-points, spin-polarised): 49 s on 4 vCPUs (AMD EPYC).", "Together these used 12 vCPU-minutes."]}}